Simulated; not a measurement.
{"fragment": "MoO2(C2H4)Cl", "formula": "MoC2H4O2Cl", "face": "Mo(110)", "about": "Part of a network of reactions for the thermal atomic layer deposition of Mo on itself. The slab was cut from the crystal at rev-vdW-DF2's lattice (a = 3.149 Å), and is 6.7 Å thick, with its lowest 50% of atoms held. In rev-vdW-DF2's tests of this slab with Cl, CO and an adatom, a finer k-mesh than the energies' moved an energy of adsorption by up to 0.03 eV (1.5%), a wider cell (where the site was the same) by 0.02 eV (0.8%), and more held layers by 0.02 eV (0.9%), where the percentages are of those energies' mean size. ", "method": "Plane-wave PAW DFT. rev-vdW-DF2 made the structures and vibrations, from starts that learned potentials proposed, and r²SCAN+rVV10, optB88-vdW and RPBE are single points on those structures. optB88-vdW is close kin to rev-vdW-DF2, so their agreement shows little, and RPBE has no dispersion, so it binds large fragments too weakly. A star marks what is adsorbed. Each fragment is alone in its cell on a clean face, where a film that grows is crowded and rough. Energies are electronic, with no zero-point energy unless they say so. The slab is Mo64, with its lowest 32 atoms held, in a cell of 1.12 nm² by 22.5 Å, with a dipole correction. Its k-mesh is 2×2 shifted for structures and 3×3 for energies, which are extrapolated from a Gaussian smearing of 0.2 eV. Each energy had a search for lower electronic states. rev-vdW-DF2's also tested for a magnet, and the other methods have spin only where it found one. Free molecules and solids were relaxed in rev-vdW-DF2 too, in cells and meshes of their own, and each method has one cutoff for them and the slab. Atoms count as bonded within 1.22 times the sum of their covalent radii plus 0.1 Å, and hollows of different stacking aren't told apart. Wavenumbers are with the slab held still, so by the reduced mass the stretch of a bond to one of its atoms is too low, by up to about half where that atom is much the lighter.", "search": "The learned potential PET-MAD relaxed 112 starts, which were made by docking it at random sites. It then tried 96 changes to the lowest. Another learned potential relaxed 144 more starts. DFT relaxed 5 of the proposed structures.", "known_errors": ["Against 9 binding energies of H, O and small molecules on Ru, Rh and Ir, derived from measurements, the mean absolute error was 0.33 eV (29% of the mean size) in rev-vdW-DF2, 0.49 (43%) in r²SCAN+rVV10, 0.33 (29%) in optB88-vdW and 0.29 (25%) in RPBE. In rev-vdW-DF2, all of them were too strong. RPBE's error is mostly that of NH₃ and two alkanes, which it binds too weakly or not at all. In rev-vdW-DF2, 7 differences between them of over 0.2 eV (0.61 on average) were 25% off, and 100% had the right sign. So rev-vdW-DF2 missed our pass mark (0.2 eV and 25%, with differences under 50% off and 85% right in sign). Trends between faces are barely tested. No measured case had a halogen, a precursor or a large ligand, or was on Mo or a compound.", "In all 26 whole reactions that were checked against tabulated enthalpies (of metal halides, carbonyls and RuO₄), all four methods put the way from the gaseous precursor to the film too far uphill, by a mean 1.6 to 1.9 eV a molecule (47% to 57% of the mean size). Their spread doesn't show this error, and how it's shared among the steps is unknown.", "A random 75 early fragments were searched again, about three times as hard and from another seed. In rev-vdW-DF2 that found a state over 0.1 eV lower (3% of a mean formation energy) in 6 of them, by at most 0.8 eV. The larger ones among them had had about 50 to 65 starts on PET-MAD, where later ones have 112."], "first_starts_that_became_something_else_on_PET-MAD": {"MoO2(C2H4)* + Cl*": 40, "MoO(C2H4)Cl* + O*": 11, "MoO2Cl* + C2H4*": 1}, "formation_energy_eV": {"reaction": "Mo(solid) + 2 CH4(g) + HCl(g) + 2 H2O(g) → MoO2(C2H4)Cl* + 4.5 H2(g)", "rev-vdW-DF2": -2.97, "r²SCAN+rVV10": -3.2, "optB88-vdW": -3.14, "RPBE": -0.6, "range": "2.60 eV, 105% of their mean size (0.23 eV without RPBE)", "signs": "agree"}, "in_rev-vdW-DF2": {"bonded": "Mo to 4 Mo; C to 1 Mo; C to 3 Mo; H to 1 Mo; Cl to 2 Mo; O to 3 Mo (×2)", "bonds_to_the_slab_Å": {"Mo1–Mo(s)": [2.45, 2.57, 2.87, 2.94], "C2–Mo(s)": [2.23], "C5–Mo(s)": [2.35, 2.36, 2.38], "H7–Mo(s)": [2.06], "Cl8–Mo(s)": [2.6, 2.81], "O9–Mo(s)": [2.11, 2.13, 2.24], "O10–Mo(s)": [2.12, 2.16, 2.17]}, "own_bonds_Å": {"Mo1–C2": 2.32, "Mo1–H3": 2.0, "C2–H3": 1.16, "C2–C5": 1.49, "C5–H7": 1.15, "Mo1–Cl8": 2.63, "Mo1–O9": 2.17, "Mo1–O10": 2.12}, "bader_charge_e": -2.71, "bader_charges_e": {"Mo1": 0.91, "C2": -0.34, "C5": -0.43, "Cl8": -0.59, "O9": -1.12, "O10": -1.12}, "work_function_eV": {"clean": 4.84, "with_it": 4.29}, "d_band_centre_of_the_bonded_atoms_when_clean_eV": -0.21, "largest_move_of_a_slab_atom_Å": 0.23, "wavenumbers_cm-1": "99 111 138 156 194 221 237 278 305 328 338 346 353 382 426 447 452 613 692 944 986 1109 1127 1180 1283 1330 2386 2420 2618 3009", "poses_and_their_eV_above_it_on_the_structures_mesh": [["Mo to 4 Mo; C to 1 Mo; C to 3 Mo; H to 1 Mo; Cl to 2 Mo; O to 3 Mo (×2)", 0.0], ["Mo to 4 Mo; C to 1 Mo; C to 3 Mo; H to 1 Mo (×2); Cl to 2 Mo; O to 2 Mo; O to 3 Mo", 0.08], ["Mo to 4 Mo; C to 1 Mo; C to 3 Mo; H to 1 Mo (×2); Cl to 3 Mo; O to 3 Mo (×2)", 0.11], ["Mo to 3 Mo; C to 1 Mo; C to 3 Mo; H to 1 Mo (×2); Cl to 2 Mo; O to 3 Mo (×2)", 0.12], ["Mo to 4 Mo; C to 1 Mo; C to 3 Mo; H to 1 Mo; Cl to 1 Mo; O to 2 Mo; O to 3 Mo", 0.3]], "structure_Å": "Mo1 0.00 0.00 1.90; C2 -1.40 1.80 2.33; H3 -0.44 1.64 2.95; H4 -2.27 1.57 2.96; C5 -1.38 3.17 1.74; H6 -2.23 3.81 2.13; H7 -0.42 3.72 2.02; Cl8 -2.29 -1.20 2.39; O9 2.09 0.43 1.48; O10 0.46 -2.00 1.40; Mo(s) -0.91 -1.16 -0.06; Mo(s) -1.72 1.48 0.14; Mo(s) 2.01 -1.24 0.16; Mo(s) 0.96 1.45 0.01; Mo(s) -2.72 4.08 0.03; Mo(s) 0.10 3.94 0.04; Mo(s) -3.55 -1.12 0.12; Mo(s) 3.65 1.32 0.14; Mo(s) 0.13 -3.69 0.09"}, "run_times": ["a search for a fragment's poses with the learned potential PET-MAD (74 atoms): 765 s on 16 vCPUs (Intel Xeon).", "relaxations with a learned potential, and not DFT (74 atoms): 24 s on one shared H100.", "rev-vdW-DF2 relaxation of a slab, 6 runs (64 to 74 atoms): 29 to 161 s each on 16 vCPUs (AMD EPYC).", "rev-vdW-DF2 single point on a slab, with a search for lower electronic states, 4 runs (64 to 74 atoms): 19 to 579 s each on 16 vCPUs (AMD EPYC, Intel Xeon).", "r²SCAN+rVV10 single point on a slab, with a search for lower electronic states, 2 runs (64 to 74 atoms): 123 to 140 s each on 16 vCPUs (AMD EPYC).", "optB88-vdW single point on a slab, with a search for lower electronic states, 2 runs (64 to 74 atoms): 37 to 51 s each on 16 vCPUs (AMD EPYC).", "RPBE single point on a slab, with a search for lower electronic states, 2 runs (64 to 74 atoms): 32 to 172 s each on 16 vCPUs (AMD EPYC, Intel Xeon).", "rev-vdW-DF2 force constants of an adsorbate by finite differences in the DFT code, 2 runs (74 atoms): 424 to 1,002 s each on 16 vCPUs (AMD EPYC, Intel Xeon)."]}